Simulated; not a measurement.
{"step": "SiH3OC(CH3)(CHC(CH3)(O))* → acac* + SiH3*", "abbreviations": {"acac": "acetylacetonate, C5H7O2"}, "face": "CoSi₂(110)", "about": "Part of a network of reactions for the thermal atomic layer deposition of CoSi2 on itself. The slab was cut from the crystal at rev-vdW-DF2's lattice (a = 5.349 Å), and is 7.6 Å thick, with its lowest 60% of atoms held and Co and Si outermost. In rev-vdW-DF2 its surface energy is 16% above that of the lowest face that was tried, (111), at chemical potentials midway between those of the film's equilibria with its two neighbouring solids. In rev-vdW-DF2's tests of this slab with Cl, CO and an adatom, a finer k-mesh than the energies' moved an energy of adsorption by up to 0.03 eV (1.8%), a wider cell (where the site was the same) by 0.02 eV (1.3%), and more held layers by 0.03 eV (1.8%), where the percentages are of those energies' mean size.", "method": "Plane-wave PAW DFT in our DFT code. rev-vdW-DF2 made the structures and vibrations, from starts that learned potentials proposed, and r²SCAN+rVV10, optB88-vdW and RPBE are single points on those structures. optB88-vdW is close kin to rev-vdW-DF2, so their agreement shows little, and RPBE has no dispersion, so it binds large fragments too weakly. A star marks what is adsorbed. Each fragment is alone in its cell on a clean face, where a film that grows is crowded and rough. Energies are electronic, with no zero-point energy unless they say so. The slab is Co30Si60, with its lowest 54 atoms held, in a cell of 1.21 nm² by 25 Å, with a dipole correction. Its k-mesh is 2×2 shifted for structures and 3×3 shifted for energies, which are extrapolated from a Gaussian smearing of 0.2 eV. Each energy had a search for lower electronic states. rev-vdW-DF2's also tested for a magnet, and the other methods have spin only where it found one. Wavenumbers are with the slab held still, so by the reduced mass the stretch of a bond to one of its atoms is too low, by up to about half where that atom is much the lighter. Reactants and products are each at their lowest found, and apart, from runs that aren't among those timed here. For a metal complex that any cycle doses, a whole silane, H2, O2, O3 and N2O, that is only among the forms in which it lands from the gas. Free molecules and solids were relaxed in rev-vdW-DF2 too, in cells and meshes of their own, and each method has one cutoff for them and the slab. Atoms count as bonded within 1.22 times the sum of their covalent radii plus 0.1 Å, and hollows of different stacking aren't told apart.", "search": "The learned potential PET-MAD began 18 scans and 40 guesses with the bonds half made, and refined the lowest, which it also tried at 24 other places. Another learned potential climbed from 32 copies of the lowest tops. DFT tried 3 of the lowest paths, and a lower one may exist. Moves between sites and conformers are taken to be faster than the step. One calculator jumped between all these structures, which is the likely cause of any warning on its trajectory's energy.", "known_errors": ["Against 15 barriers of small molecules on Ru, Rh, Ir and NiAl, derived from measurements (three are those of functionals that match molecular beams, one of them RPBE), the mean absolute error was 0.41 eV (46% of the mean size) in rev-vdW-DF2, 0.50 (55%) in r²SCAN+rVV10, 0.35 (39%) in optB88-vdW and 0.16 (18%) in RPBE. On average rev-vdW-DF2 put the 7 from the gas 0.56 eV (77%) too low, the 5 splittings on the surface 0.29 eV (31%) too low and the 3 recombinations 0.28 eV (22%) too high. In rev-vdW-DF2, 29 differences between them of over 0.2 eV (0.87 on average) were 58% off, and 86% had the right sign. So rev-vdW-DF2 missed our pass mark (0.2 eV and 25%, with differences under 50% off and 85% right in sign). RPBE met it. Trends between faces are barely tested. No measured case had a halogen, a precursor or a large ligand, or was on Mo or a silicide.", "A random 162 steps were searched again on PET-MAD alone, about three times as hard and from another seed. In rev-vdW-DF2 its top was over 0.1 eV lower (about 14% of a typical barrier) in 24, and that much higher in 11. Only 10 of the lower ones were converged saddles that lead to the products, and those were at most 0.5 eV lower.", "As a test of the program alone, VASP made r²SCAN+rVV10 single points on the same structures for 1099 steps of smaller fragments without spin. Its barriers differed from our DFT code's by a mean 0.004 eV (0.6% of their mean size), and by at most 0.03."], "outcome": "The top is a saddle that was converged on DFT's forces, with a negative curvature along its mode. DFT relaxations from its two sides gave the structures before and after it. Those could stop at 0.05 eV/Å, so either may be a shelf and no true minimum.", "top_above_the_reactants_eV": {"rev-vdW-DF2": 0.91, "r²SCAN+rVV10": 0.92, "optB88-vdW": 0.97, "RPBE": 1.11, "range": "0.20 eV, 20% of their mean size (0.06 eV without RPBE)"}, "top_above_the_free_molecule_eV": {"rev-vdW-DF2": -0.94, "r²SCAN+rVV10": -1.13, "optB88-vdW": -0.98, "RPBE": 0.92, "range": "2.05 eV, 207% of their mean size (0.19 eV without RPBE)", "signs": "differ, but only by RPBE's"}, "reaction_energy_eV": {"rev-vdW-DF2": -0.77, "r²SCAN+rVV10": -1.04, "optB88-vdW": -0.63, "RPBE": -0.73, "range": "0.41 eV, 52% of their mean size (0.41 eV without RPBE)", "signs": "agree"}, "rates": {"about": "By transition-state theory, at kT/h over the highest in free energy of the top and the two sides, with no tunnelling, diffusion or count of equivalent paths. Where two fragments meet, a constant is per site, and is to be multiplied by both coverages. The adsorbate's atoms vibrate harmonically on a rigid slab, with imaginary modes and those under 50 cm⁻¹ raised to that, which understates the entropy of what is loosely bound.", "°C": [200, 300, 400], "forward": {"rev-vdW-DF2_zero_point_change_to_the_top_eV": -0.07, "rev-vdW-DF2_prefactor_over_the_top_at_300_°C_per_s": "9.4e+11", "log10_rate_constant_per_s": {"rev-vdW-DF2": [3.1, 4.7, 5.8], "r²SCAN+rVV10": [3.0, 4.6, 5.7], "optB88-vdW": [2.4, 4.1, 5.3], "RPBE": [0.9, 2.9, 4.3], "range": [2.2, 1.8, 1.5], "range_without_RPBE": [0.7, 0.6, 0.5]}}, "backward": {"rev-vdW-DF2_zero_point_change_to_the_top_eV": -0.03, "rev-vdW-DF2_prefactor_over_the_top_at_300_°C_per_s": "1.1e+13", "log10_rate_constant_per_s": {"rev-vdW-DF2": [-4.5, -1.4, 0.8], "r²SCAN+rVV10": [-7.5, -3.9, -1.3], "optB88-vdW": [-3.6, -0.7, 1.4], "RPBE": [-6.2, -2.8, -0.4], "range": [3.9, 3.2, 2.7], "range_without_RPBE": [3.9, 3.2, 2.7]}}, "from_the_gas": {"about": "Of an ideal gas that is trapped at every collision, and then either leaves or takes this step, on 15 sites a nm².", "collisions_per_site_and_s_at_10_Pa": [7100.0, 6400.0, 5900.0], "log10_chance_per_collision": {"rev-vdW-DF2": [0.0, 0.0, -0.3], "r²SCAN+rVV10": [0.0, 0.0, 0.0], "optB88-vdW": [0.0, 0.0, -0.2], "RPBE": [-16.8, -15.1, -13.9], "range": [16.8, 15.1, 13.9], "range_without_RPBE": [0.0, 0.0, 0.3]}}}, "in_rev-vdW-DF2": {"apart": {"SiH3OC(CH3)(CHC(CH3)(O))*": "C to 1 Si; O to 1 Si; C to 1 Co (×2)", "acac*": "C to 1 Si; O to 1 Si (×2); C to 1 Co (×2)", "SiH3*": "Si to 1 Co and 1 Si; H to 1 Co"}, "along_the_path": {"before": {"eV_against_the_top_on_the_structures_mesh": -0.79, "parting_O14–Si15_Å": 1.72, "bonded": "C to 1 Si; O to 1 Si (×2); C to 1 Co (×2)"}, "top": {"eV_against_the_top_on_the_structures_mesh": 0.0, "parting_O14–Si15_Å": 1.98, "bonded": "C to 1 Si; O to 1 Si (×2); C to 1 Co (×2); Si to 1 Si"}, "after": {"eV_against_the_top_on_the_structures_mesh": -1.55, "parting_O14–Si15_Å": 3.26, "bonded": "C to 1 Si; O to 1 Si (×2); C to 1 Co (×2); Si to 1 Co and 1 Si; H to 1 Co"}}, "at_the_top": {"bonds_to_the_slab_Å": {"C5–Si(s)": [1.91], "O6–Si(s)": [1.71], "C7–Co(s)": [2.12], "C9–Co(s)": [2.03], "O14–Si(s)": [1.79], "Si15–Si(s)": [2.76]}, "own_bonds_Å": {"C1–C5": 1.52, "C5–O6": 1.45, "C5–C7": 1.52, "C7–C9": 1.43, "C9–C10": 1.5, "C9–O14": 1.49, "O14–Si15": 1.98, "Si15–H16": 1.51, "Si15–H17": 1.49, "Si15–H18": 1.5}, "bader_charge_e": -1.99, "bader_charges_e": {"C1": 0.03, "C5": -0.12, "O6": -1.29, "C7": -0.12, "C9": 0.23, "C10": 0.04, "O14": -1.36, "Si15": 2.39}, "work_function_eV": {"clean": 5.09, "with_it": 4.66}, "d_band_centre_of_the_bonded_atoms_when_clean_eV": -1.17, "largest_move_of_a_slab_atom_Å": 0.31, "wavenumbers_cm-1": "285i 64 118 131 153 173 182 199 217 233 249 285 302 311 374 388 455 462 477 535 587 619 656 694 805 851 863 885 890 980 1010 1017 1034 1060 1083 1127 1202 1344 1359 1375 1418 1419 1426 1436 2022 2082 2162 2922 2930 2990 2998 3008 3009 3027", "structure_Å": "C1 0.00 0.00 2.68; H2 -0.91 -0.61 2.78; H3 0.23 0.45 3.66; H4 0.83 -0.66 2.39; C5 -0.19 1.10 1.64; O6 1.04 1.86 1.54; C7 -1.38 2.00 1.93; H8 -1.11 2.92 2.48; C9 -2.77 1.68 2.00; C10 -3.65 2.37 3.00; H11 -4.71 2.34 2.71; H12 -3.34 3.42 3.10; H13 -3.54 1.89 3.99; O14 -3.27 0.31 1.69; Si15 -4.59 -0.80 2.65; H16 -5.06 -2.22 2.73; H17 -5.70 0.13 3.00; H18 -3.59 -0.78 3.78; Si(s) -0.65 0.67 -0.16; Si(s) 1.96 1.79 0.10; Co(s) -2.43 2.40 0.13; Si(s) -2.97 -0.04 -0.04; Si(s) -5.53 -0.98 0.07"}}, "notes": ["SiH3OC(CH3)(CHC(CH3)(O))* is taken as it lands from the gas, with no full bond from its Si to the slab. A form with one may be much lower, and may be the one in which it lands on another face."], "doubts": ["Some of these results are doubtful; see the notes after them."], "notes_on_the_results": {"doubts": ["On PET-MAD the molecule broke as it landed in 56 of 112 tries, so it probably also has a faster way to split than this one."]}, "run_times": ["a search for a fragment's poses with the learned potential PET-MAD (108 atoms): 2,123 s on 16 vCPUs (Intel Xeon).", "a search for a step's saddles with the learned potential PET-MAD (108 atoms): 3,289 s on 16 vCPUs (AMD EPYC).", "rev-vdW-DF2 search for a saddle and its ends in our DFT code, with the learned potential PET-MAD choosing the steps, 2 runs (108 atoms): 829 to 1,059 s each on 16 vCPUs (AMD EPYC, Intel Xeon).", "rev-vdW-DF2 relaxation of a slab in our DFT code (90 atoms): 25 s on 16 vCPUs (AMD EPYC).", "rev-vdW-DF2 single point on a slab in our DFT code, with a search for lower electronic states, 3 runs (90 to 108 atoms): 59 to 470 s each on 16 vCPUs (AMD EPYC, Intel Xeon).", "r²SCAN+rVV10 single point on a slab in our DFT code, with a search for lower electronic states, 2 runs (90 to 108 atoms): 132 to 301 s each on 16 vCPUs (AMD EPYC).", "optB88-vdW single point on a slab in our DFT code, with a search for lower electronic states, 2 runs (90 to 108 atoms): 59 to 154 s each on 16 vCPUs (AMD EPYC, Intel Xeon).", "RPBE single point on a slab in our DFT code, with a search for lower electronic states, 2 runs (90 to 108 atoms): 38 to 106 s each on 16 vCPUs (AMD EPYC, Intel Xeon).", "searches for saddles and their ends with a learned potential, and not DFT (108 atoms): 29 s on one shared H100.", "rev-vdW-DF2 force constants of an adsorbate by finite differences in our DFT code, 3 runs (108 atoms): 570 to 1,698 s each on 16 vCPUs (AMD EPYC, Intel Xeon)."]}